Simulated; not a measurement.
{"formula": "CrMn2Zn", "space_group": "P4/mmm", "property": "plasma frequency and Fermi velocity", "method": {"name": "r²SCAN", "program": "The DFT code and BoltzTraP2 26.3.1", "known_error": "In our tests on 28 metals, its plasma frequencies missed the measured ones by 13% in the median and were mostly too high, most of all in the magnets Fe and FeSn, at 1.7 and 2.6 times the measured."}, "notes": ["BoltzTraP2 interpolated the bands from 324 irreducible k-points. The sums over the Fermi surface are at 300 K, without spin–orbit coupling. The plasma frequency is Drude's, unscreened. All electrons are taken to have one mean free path λ, which isn't calculated. Correlations that make electrons heavier are left out.", "These are the figures of the magnetic order that is given, and can change much with that order.", "The remaining notes are on the crystal's structure and ground state.", "r²SCAN puts the magnetic metals Cr, Fe and Co too low in energy beside many of their compounds, so one that has been made can seem unstable, most of all where that element is among its competing phases.", "r²SCAN can give a metal moments that are too large, or that the real one lacks, and can choose the wrong order.", "r²SCAN's large moments on Mn made several metals' volumes over 5% too large in our tests."], "values": {"plasma_frequency_eV": 4.6, "rms_fermi_velocity_1e5_m_per_s": 4.78, "resistivity_times_mean_free_path_1e-16_ohm_m2": 12.5, "lowest_plasma_frequency_eV": 4.38, "highest_plasma_frequency_eV": 4.71, "resistivity_times_mean_free_path_along_best_axis_1e-16_ohm_m2": 11.7, "resistivity_times_mean_free_path_along_worst_axis_1e-16_ohm_m2": 14.2, "spin_polarisation_of_current_percent": 51}, "structure": {"cell": {"a": 3.029, "c": 6.172}, "sites": [["Cr", "1a", 0, 0, 0], ["Mn", "2h", 0.5, 0.5, 0.2487], ["Zn", "1b", 0, 0, 0.5]], "relaxed_in": "r²SCAN", "starting_structure": "a calculated one from the Alexandria database"}, "ground_state": {"method": "r²SCAN", "program": "dft", "energy_above_hull_meV_per_atom": 9, "magnetic_order": "ferrimagnetic"}, "notes_on_the_results": {"notes": ["The plasma frequency is 4.71 eV in the ab plane and 4.38 along c, with a root mean square of 4.60.", "The resistivity times λ is 11.7 × 10⁻¹⁶ Ω m² in the ab plane and 14.2 along c, with a harmonic mean of 12.5.", "The mean plasma frequency is 4.00 eV for the majority spin and 2.28 eV for the minority spin, which add in squares. In these sums the two spins have 0.22 and 0.29 states per eV and atom, with root-mean-square velocities of 6.34 and 3.13 × 10⁵ m/s. With one relaxation time, the current's spin polarisation is 51%, in favour of the majority spin."]}, "run_times": {"this_property": ["r²SCAN single point with band energies (4 atoms, 3,584 k-points, bands at 126 k-points, spin-polarised): 15 s on 4 vCPUs (AMD EPYC).", "r²SCAN single point with band energies, 2 runs (4 atoms, 3,584 k-points, spin-polarised): 10 s (bands at 324 k-points) and 14 s (bands at 320 k-points) on 16 vCPUs (AMD EPYC).", "BoltzTraP2, band interpolation and Boltzmann transport, 2 runs (4 atoms, 7 bands): 18 s (324 irreducible k-points) and 20 s (126 irreducible k-points) on 4 vCPUs (Intel Xeon).", "Together these used 9.9 vCPU-minutes."]}}